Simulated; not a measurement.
{"formula": "Ti3Si", "space_group": "Pm-3m", "property": "relaxed structure and formation energy", "method": {"name": "r²SCAN", "program": "dft", "known_error": "On alloys and other crystals with few anions or none in our tests, it missed measured formation enthalpies by 0.05 eV per atom and volumes by 1.5% on average. Its competing phases and elements may have used any of our builds. Put on one zero, their energies agreed within 0.13 meV per atom in nine of ten, but about one magnetic run in fifty ended in another state."}, "notes": ["A learned potential took the relaxation's first steps, and DFT finished it. No distortion of lower symmetry was looked for, except any that an order of spins or orbitals brings, so the crystal may be unstable against one.", "The hull is built from a list of measured and predicted phases of these elements, in the same method. Most of those were relaxed by a learned potential and then loosely by DFT, which in a few left the potential's cell as it was.", "In our tests the cohesive energies of 22 transition metals missed by 0.4 eV per atom on average, and a compound carries its elements' errors in proportion.", "The states at the Fermi level are averaged over about 0.1 eV.", "The formation energy is relative to ω-Ti (lower in r²SCAN than its usual form) and diamond Si."], "structure": {"cell": {"a": 3.96}, "sites": [["Ti", "3c", 0, 0.5, 0.5], ["Si", "1a", 0, 0, 0]], "relaxed_in": "r²SCAN", "before_relaxation": {"source": "a calculated one from the Open Quantum Materials Database", "space_group": "Pm-3m", "cell": {"a": 3.957}, "sites": [["Ti", "3c", 0, 0.5, 0.5], ["Si", "1a", 0, 0, 0]]}}, "values": {"formation_energy_eV_per_atom": -0.438, "energy_above_hull_meV_per_atom": 97, "cohesive_energy_eV_per_atom": 5.12, "band_gap_eV": 0.0, "states_at_fermi_level_per_eV_per_atom": 0.84, "unenhanced_sommerfeld_coefficient_mJ_per_K2_per_mol_of_atoms": 1.99, "density_g_per_cm3": 4.59, "volume_Å3_per_atom": 15.52, "magnetic_order": "none", "dimensions_of_bonding": 3, "is_polar": false, "nearest_neighbours_Å": {"Ti–Si": 2.8, "Ti–Ti": 2.8}, "neighbours": {"Ti": "8 Ti at 2.80 Å and 4 Si at 2.80 Å [cuboctahedron]", "Si": "12 Ti at 2.80 Å [cuboctahedron]"}, "shortest_distances_of_other_pairs_Å": {"Si–Si": 3.96}, "lowest_mixture_of_other_formulas": [{"formula": "Ti2Si", "space_group": "I4/mcm", "share_of_atoms": 0.75, "formation_energy_eV_per_atom": -0.714, "structure_is_by_analogy": true}, {"formula": "Ti", "share_of_atoms": 0.25}], "energy_above_that_mixture_meV_per_atom": 97}, "notes_on_the_results": {"notes": ["Another structure of this formula, one from the Materials Project in space group P4_2/n, lies 89 meV per atom below the crystal. That structure has a formation energy of −0.527 eV per atom and 16.4 Å³ per atom, and is listed with 32 atoms in its primitive cell. On its own mesh of k-points, that structure's gap is zero in r²SCAN. The Materials Project or the COD lists a sample in that space group.", "No lower state came from starting with parallel or opposed spins."]}, "run_times": {"relaxation_and_ground_state": ["The learned potential PET-MAD, first guess at the structure, which DFT may not use (4 atoms): 19 s on 4 vCPUs (AMD EPYC).", "r²SCAN single point, 11 runs: from 5 s (4 atoms, 864 k-points, light settings) to 21 s (8 atoms, 432 k-points, spin-polarised, light settings) on 4 vCPUs (Intel Xeon), summing to 1.9 min.", "r²SCAN relaxation, 2 runs (4 atoms, 5 steps): 6 s (686 k-points) and 21 s (3,456 k-points) on 4 vCPUs (Intel Xeon).", "r²SCAN single point with band energies (4 atoms, 686 k-points, bands at 140 k-points): 3 s on 4 vCPUs (Intel Xeon 6975P-C).", "Together these used 11 vCPU-minutes."]}}